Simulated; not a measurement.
{"formula": "ZrMn6Ge6", "space_group": "P6/mmm", "property": "dilute substitutional solute", "of": {"solute": "B", "on_the_site_of": "Ge"}, "method": {"name": "r²SCAN supercell, relaxed in a fixed cell and corrected for its strain", "program": "dft", "known_error": "In pure non-magnetic metals, plain r²SCAN missed 22 measured heats of solution by 0.13 eV on average and up to 0.5, 32 changes of volume by 0.6 Å³ and up to 3.8, with transition metals' the worst, and 18 bindings with a vacancy by 0.07 eV and up to 0.2, and all three heats at saturation were 0.3 to 0.7 eV too high; no compound was checked; no magnet was checked in this functional."}, "notes": ["An element's sites are numbered in the order in which the structure lists them.", "The remaining notes are on the crystal's structure and ground state.", "r²SCAN can give a metal moments that are too large, or that the real one lacks, and can choose the wrong order."], "caution": "Some of these results are doubtful; see the notes after them.", "values": {"replaces": "Ge", "site": ["Ge", "2c", "1/3", "2/3", 0], "heat_of_solution_from_its_element_eV": 1.21, "chemical_potential_of_the_replaced_atom_for_that_heat_from_its_element_eV": 0.0, "heat_of_solution_at_saturation_eV": 1.87, "change_of_volume_Å3_per_solute_atom": -9.8}, "structure": {"cell": {"a": 5.104, "c": 8.147}, "sites": [["Zr", "1a", 0, 0, 0], ["Mn", "6i", 0.5, 0, 0.2499], ["Ge", "2c", "1/3", "2/3", 0], ["Ge", "2d", "1/3", "2/3", 0.5], ["Ge", "2e", 0, 0, 0.3393]], "relaxed_in": "r²SCAN", "starting_structure": "a measured one from the Crystallography Open Database"}, "ground_state": {"method": "r²SCAN", "program": "dft", "energy_above_hull_meV_per_atom": 4, "magnetic_order": "antiferromagnetic"}, "notes_on_the_results": {"notes": ["One atom of B took the place of one of Ge in an antiferromagnetic supercell of 104 atoms that repeats every 10.2 Å, and the atoms were relaxed in the fixed cell. Each of three unlike sites was calculated.", "Its heat of solution on Ge1 is 1.21 eV, counted from α-rhombohedral B (space group R-3m). That is for the growth of the host that favours the solute most, with a chemical potential, counted from the element at 0 K, of 0.00 eV for Ge, in equilibrium with elemental Ge. The heat would be 1.64 eV on Ge2 and 2.07 eV on Ge3. At saturation the heat on Ge1 is 1.87 eV, with chemical potentials, counted from the elements at 0 K, of −0.66 eV for B and 0.00 eV for Ge, in equilibrium with solid ZrGe₂ from the Materials Project and solid ZrB₂ from the Materials Project. The higher the heat at saturation, the less dissolves there. The other elements' sites weren't calculated, and may be cheaper.", "With the B on Ge1, relaxing moves the nearest atoms: 6 Mn by 0.12 Å inwards; 3 Zr by 0.09 Å inwards; 3 Ge by 0.03 Å outwards. The B stays on the site, and as nearest neighbours has 6 Mn at 2.39 Å, 3 Zr at 2.85 Å and 3 Ge at 2.97 Å. By the cell's stress and the host's bulk modulus, each atom of B would shrink the crystal by 9.8 Å³, or 69% of a mean atom's volume. For the fixed cell's strain, 0.02 eV has been taken off its energy there. For a large misfit, larger cells changed the heats by up to 0.2 eV in our three tests, and may change them by more. The B has next to no moment.", "On Ge2 the B would change the volume by −7.8 Å³, has a moment of 0.29 μB, and has 6 Mn at 2.39 Å and 3 Ge at 2.96 Å. On Ge3 it would change the volume by −7.4 Å³, has a moment of 0.28 μB, and has 1 Zr at 2.48 Å, 1 Ge at 2.54 Å and 6 Mn at 2.57 Å.", "No site between the atoms was calculated, and B usually prefers one in a metal. Each cell was relaxed again after the B had been pushed 0.3 Å off its place, so that no symmetry could hold it. That gained no more than 0.02 eV. A lower form may still have been missed. Zero-point motion and the entropy of vibrations are left out."]}, "run_times": {"this_property": ["Choice of a supercell: 2 s on 16 vCPUs (AMD EPYC).", "r²SCAN single point, 6 runs (spin-polarised): from 44 s (26 atoms, 576 k-points) to 10 min (104 atoms, 144 k-points) on 16 vCPUs (AMD EPYC), summing to 28 min.", "r²SCAN relaxation in a fixed cell, 9 runs (104 atoms, 18 k-points, spin-polarised): from 2.4 min (4 steps) to 11 min (5 steps) on 16 vCPUs (AMD EPYC), summing to 45 min.", "Together these used 19 vCPU-hours.", "Its runs, timed or not, include those on the perfect crystal, but not any shared ones behind its elements' energies and its competing phases."]}}